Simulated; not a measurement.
{"formula": "Ca2NiTiO6", "space_group": "R-3", "property": "infrared spectrum", "method": {"name": "r²SCAN+U (U = 2.4 eV on Ni and 1.4 eV on Ti), from the harmonic vibrations at Γ and the Born charges", "program": "dft", "known_error": "In our tests of r²SCAN on 200 measured infrared and Raman lines of 41 crystals, half of the frequencies were within 1.6% and nine in ten within 7%, soft ones worst, but no intensity was compared with a measurement."}, "notes": ["By symmetry, the optical modes are 4Ag + 4Eg, seen in Raman spectra alone; and 5Au + 5Eu, seen in infrared spectra alone.", "Only a few kinds of bond are examined in naming a mode's motion, so it may also stretch others.", "The lines are at their harmonic, transverse frequencies. Stability away from Γ wasn't calculated. Intensities are areas, averaged over directions and for a mole of the formula as it's written. A relative one has the largest as 100, and is null where symmetry forbids the line. Brackets give the direction of the field that is absorbed. Only the main shares of the kinetic energy are given.", "The remaining notes are on the crystal's structure and ground state.", "In a compound of low-spin Fe, Co or Ni without moments, the gap in r²SCAN+U can be too wide as well as too narrow."], "caution": "Some of these results are doubtful; see the notes after them.", "structure": {"cell": {"a": 5.331, "c": 12.808}, "sites": [["Ca", "6c", 0, 0, 0.2479], ["Ni", "3a", 0, 0, 0], ["Ti", "3b", 0, 0, 0.5], ["O", "18f", 0.008, 0.442, 0.7489]], "relaxed_in": "r²SCAN+U (U = 2.4 eV on Ni and 1.4 eV on Ti)", "starting_structure": "a calculated one from the Alexandria database"}, "values": {"infrared_active_lines": 10, "strongest_line_cm-1": 580, "its_intensity_km_per_mol": 3857, "total_intensity_km_per_mol": 19167, "highest_polar_longitudinal_frequency_cm-1": 739, "lines": [{"frequency_cm-1": 59, "symmetry": "Eg", "relative_intensity": null, "raman_active": true, "kinetic_energy": "O 90%"}, {"frequency_cm-1": 137, "symmetry": "Au (∥ c)", "relative_intensity": 26, "raman_active": false, "kinetic_energy": "Ca 66%, O 29%"}, {"frequency_cm-1": 164, "symmetry": "Ag", "relative_intensity": null, "raman_active": true, "kinetic_energy": "Ca 97%"}, {"frequency_cm-1": 203, "symmetry": "Eu (⊥ c)", "relative_intensity": 73, "raman_active": false, "kinetic_energy": "O 60%, Ca 34%"}, {"frequency_cm-1": 252, "symmetry": "Eg", "relative_intensity": null, "raman_active": true, "kinetic_energy": "Ca 90%"}, {"frequency_cm-1": 253, "symmetry": "Eu (⊥ c)", "relative_intensity": 82, "raman_active": false, "kinetic_energy": "Ti 59%, Ca 23%"}, {"frequency_cm-1": 273, "symmetry": "Ag", "relative_intensity": null, "raman_active": true, "kinetic_energy": "O 100%"}, {"frequency_cm-1": 296, "symmetry": "Au (∥ c)", "relative_intensity": 63, "raman_active": false, "kinetic_energy": "Ti 71%, O 23%", "motion": "stretches Ti–O"}, {"frequency_cm-1": 317, "symmetry": "Eu (⊥ c)", "relative_intensity": 72, "raman_active": false, "kinetic_energy": "O 69%"}, {"frequency_cm-1": 387, "symmetry": "Au (∥ c)", "relative_intensity": 0, "raman_active": false, "kinetic_energy": "O 99%"}, {"frequency_cm-1": 408, "symmetry": "Ag", "relative_intensity": null, "raman_active": true, "kinetic_energy": "O 97%"}, {"frequency_cm-1": 421, "symmetry": "Au (∥ c)", "relative_intensity": 0, "raman_active": false, "kinetic_energy": "Ni 57%, O 34%"}, {"frequency_cm-1": 448, "symmetry": "Eu (⊥ c)", "relative_intensity": 15, "raman_active": false, "kinetic_energy": "Ni 56%, O 33%"}, {"frequency_cm-1": 454, "symmetry": "Eg", "relative_intensity": null, "raman_active": true, "kinetic_energy": "O 100%"}, {"frequency_cm-1": 546, "symmetry": "Au (∥ c)", "relative_intensity": 65, "raman_active": false, "kinetic_energy": "O 82%, Ni 17%", "motion": "stretches Ni–O"}, {"frequency_cm-1": 580, "symmetry": "Eu (⊥ c)", "relative_intensity": 100, "raman_active": false, "kinetic_energy": "O 92%", "motion": "stretches Ni–O"}, {"frequency_cm-1": 627, "symmetry": "Eg", "relative_intensity": null, "raman_active": true, "kinetic_energy": "O 100%", "motion": "stretches Ni–O and Ti–O"}, {"frequency_cm-1": 792, "symmetry": "Ag", "relative_intensity": null, "raman_active": true, "kinetic_energy": "O 100%", "motion": "stretches Ni–O and Ti–O"}]}, "ground_state": {"method": "r²SCAN+U", "program": "dft", "energy_above_hull_meV_per_atom": 52, "magnetic_order": "none"}, "notes_on_the_results": {"notes": ["The second strongest line, at 253 cm⁻¹, is 82% as strong as the strongest, so a small error could make them change places.", "The Born charges, as means over directions and each element's atoms, are 2.45 for Ca, 4.09 for Ni, 8.38 for Ti and −2.90 for O. A line's dipole needn't follow from the mean Born charges, since their principal values run from −5.51 to −1.47 for O."]}, "run_times": {"this_property": ["r²SCAN+U DFPT Γ-point phonons, permittivity and Born charges with their ground state (10 atoms, 6×6×6 k-mesh, further k-points of its own for the field's response): 29 s on 16 vCPUs (Intel Xeon)."]}}